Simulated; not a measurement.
{"material": "amorphous Al₀.₅Ta₀.₅O₁.₇₁N₀.₁₉ on monolayer MoSe₂", "family": "amorphous insulators on monolayer channels", "design": {"channel": "MoSe2", "host": "Ta", "guest": "Al", "share": 0.5, "nitrogen": 0.1}, "what": "one cell of amorphous Al₀.₅Ta₀.₅O₁.₇₁N₀.₁₉", "formula": "Al19Ta19N8O64", "method": "Quenched from the melt with the learned potential PET-MAD, which also gave the vibrations, and relaxed with its cell in r²SCAN (our DFT code). The gap with vibrations is from one snapshot, so its difference from the gap at rest is noisy. A gap is at Γ. It passes over one filled level for every 20 anions, and up to as many empty ones that are spread over fewer than ten atoms. The optical permittivity is from r²SCAN in VASP.", "check_against_measurements": {"summary": "This method failed its check, against 20 barriers for holes by photoemission on MoS₂ and WS₂ of one or more layers. A change of insulator was 1.31 eV off (root mean square), where 0.5 was allowed and predicting no change gives 1.28. The values were 1.0 eV off, and the worst, one each of TiO₂ and ZnO, 2.5 eV. Three changes of channel on silica were 0.95 eV off, against 0.57. Six conduction edges by internal photoemission were from 0.4 eV too low to 1.4 eV too high. These figures are from before hydrogen was tethered to the anions in the melt. The channel's gap, which the barrier for electrons subtracts, is unchecked, as are the density, the permittivity and the bonds.", "properties": {}}, "caveats": ["By our own rule, a cell is partly crystallised if its cations' strongest Bragg peak is over half a perfect crystal's. Glassy ones have 0.15 to 0.4 of it, and some lie between.", "The hybrid's gaps of these glasses can miss those of real films by about 2 eV either way. Silica's is 9.9 eV against a measured 8.9 (Afanas'ev and Stesmans, 2000)."], "quench_ps": 13.8, "partly_crystallised": false, "density_g_cm3": 5.307, "optical_permittivity_zz": 3.489, "gap_ev": {"r2scan": 3.936, "hse06": 4.884, "dielectric_dependent_pbe0": 5.96, "dielectric_dependent_pbe0_with_vibrations": 5.564}, "cations": {"Al": {"anions_around": 4.211, "median_bond_angstrom": 1.783}, "Ta": {"anions_around": 5.211, "median_bond_angstrom": 1.944}}, "largest_force_left_ev_angstrom": 0.04, "structure_from_learned_potential": {"lattice_angstrom": [[11.678, 0.0, 0.0], [0.0, 11.678, 0.0], [0.0, 0.0, 11.678]], "sites_fractional": [["O", 0.8854, 0.9746, 0.2381], ["Al", 0.5807, 0.4461, 0.0285], ["O", 0.656, 0.0754, 0.0706], ["N", 0.8993, 0.956, 0.0168], ["Al", 0.012, 0.8872, 0.7292], ["O", 0.3026, 0.6895, 0.7926], ["Al", 0.9946, 0.9316, 0.1432], ["O", 0.7722, 0.4696, 0.5236], ["O", 0.3167, 0.6706, 0.0577], ["Ta", 0.989, 0.6761, 0.2816], ["O", 0.4764, 0.5858, 0.554], ["Ta", 0.7435, 0.8177, 0.7156], ["O", 0.272, 0.7187, 0.5281], ["Ta", 0.0726, 0.2275, 0.4399], ["O", 0.5778, 0.4276, 0.1815], ["O", 0.2652, 0.2174, 0.0093], ["O", 0.4545, 0.8136, 0.4166], ["Ta", 0.563, 0.0933, 0.6993], ["Al", 0.1541, 0.1427, 0.0957], ["O", 0.5898, 0.2081, 0.3218], ["O", 0.5866, 0.4164, 0.6069], ["Al", 0.52, 0.3042, 0.2412], ["Al", 0.7157, 0.3373, 0.6004], ["O", 0.6837, 0.69, 0.6284], ["Ta", 0.0669, 0.4064, 0.2266], ["O", 0.2418, 0.4035, 0.8702], ["N", 0.2112, 0.183, 0.7395], ["O", 0.0233, 0.2873, 0.7781], ["Al", 0.2997, 0.2169, 0.6127], ["Ta", 0.2838, 0.7737, 0.3638], ["O", 0.2473, 0.4299, 0.142], ["O", 0.7272, 0.8405, 0.1146], ["O", 0.0143, 0.154, 0.566], ["O", 0.3257, 0.6411, 0.2882], ["O", 0.2933, 0.8802, 0.2373], ["Ta", 0.8411, 0.7995, 0.0137], ["O", 0.1591, 0.5837, 0.9322], ["Ta", 0.171, 0.2603, 0.8727], ["O", 0.6632, 0.2178, 0.7177], ["Ta", 0.7049, 0.5354, 0.2421], ["O", 0.7762, 0.4217, 0.3137], ["Ta", 0.3279, 0.5466, 0.8881], ["Ta", 0.2196, 0.0344, 0.3067], ["N", 0.237, 0.1925, 0.4696], ["O", 0.2977, 0.958, 0.4389], ["O", 0.0302, 0.779, 0.838], ["N", 0.7692, 0.784, 0.8677], ["Ta", 0.4212, 0.8013, 0.082], ["Ta", 0.5097, 0.1029, 0.0236], ["O", 0.9108, 0.6294, 0.9804], ["O", 0.7061, 0.531, 0.0606], ["O", 0.3457, 0.3621, 0.5567], ["O", 0.4281, 0.9766, 0.0678], ["Al", 0.8513, 0.5002, 0.0337], ["O", 0.8289, 0.6384, 0.2177], ["O", 0.1251, 0.7575, 0.3435], ["O", 0.43, 0.1701, 0.6657], ["O", 0.684, 0.8185, 0.3979], ["O", 0.9729, 0.5374, 0.3628], ["O", 0.7388, 0.2351, 0.4971], ["N", 0.2775, 0.1493, 0.2201], ["O", 0.4659, 0.2436, 0.1073], ["O", 0.0673, 0.1504, 0.9654], ["Al", 0.3137, 0.2897, 0.1495], ["O", 0.6276, 0.3302, 0.9424], ["O", 0.4955, 0.7813, 0.9553], ["Al", 0.9445, 0.0689, 0.9153], ["Ta", 0.6658, 0.1124, 0.4251], ["Al", 0.4369, 0.9401, 0.5012], ["N", 0.9878, 0.0274, 0.7765], ["O", 0.9846, 0.3724, 0.5401], ["O", 0.0964, 0.2694, 0.1554], ["O", 0.4054, 0.8952, 0.6451], ["O", 0.1641, 0.3795, 0.3689], ["O", 0.387, 0.34, 0.2941], ["Al", 0.4398, 0.4576, 0.6229], ["Ta", 0.0265, 0.6257, 0.8651], ["Al", 0.298, 0.3283, 0.4126], ["Ta", 0.6345, 0.5705, 0.5303], ["O", 0.9184, 0.7835, 0.3868], ["O", 0.9657, 0.3138, 0.3339], ["O", 0.1092, 0.582, 0.2], ["O", 0.8159, 0.3594, 0.7117], ["N", 0.6209, 0.6044, 0.3679], ["O", 0.998, 0.5316, 0.7406], ["O", 0.8237, 0.1626, 0.9118], ["O", 0.6539, 0.9521, 0.7175], ["O", 0.8028, 0.0151, 0.4853], ["Al", 0.5651, 0.7519, 0.3381], ["Al", 0.963, 0.3939, 0.6861], ["Al", 0.7543, 0.9882, 0.1473], ["Ta", 0.2869, 0.7898, 0.6672], ["O", 0.5173, 0.0919, 0.8652], ["O", 0.6932, 0.0105, 0.2901], ["O", 0.8517, 0.4045, 0.9213], ["O", 0.9402, 0.4427, 0.1345], ["N", 0.5533, 0.0469, 0.5245], ["O", 0.1503, 0.866, 0.671], ["Al", 0.2577, 0.5794, 0.1663], ["Al", 0.0531, 0.144, 0.7066], ["O", 0.1219, 0.0038, 0.1509], ["O", 0.5247, 0.7571, 0.1941], ["Al", 0.891, 0.422, 0.4249], ["O", 0.4503, 0.5017, 0.9826], ["Ta", 0.8129, 0.9049, 0.3757], ["Ta", 0.7594, 0.2926, 0.8583], ["O", 0.4036, 0.4943, 0.7601], ["O", 0.8884, 0.835, 0.6557], ["O", 0.9814, 0.781, 0.1393], ["O", 0.0692, 0.091, 0.3493]]}, "structure_after_r2scan": {"lattice_angstrom": [[11.841, -0.022, -0.194], [-0.022, 11.44, -0.126], [-0.194, -0.126, 11.755]], "sites_fractional": [["O", 0.8692, 0.9823, 0.2266], ["Al", 0.5843, 0.4493, 0.0276], ["O", 0.6448, 0.082, 0.0728], ["N", 0.9173, 0.9437, 0.0024], ["Al", 0.0143, 0.8823, 0.7191], ["O", 0.306, 0.6968, 0.7923], ["Al", 0.9871, 0.9358, 0.1446], ["O", 0.7712, 0.4686, 0.5287], ["O", 0.3097, 0.6692, 0.0677], ["Ta", 0.9915, 0.6814, 0.2885], ["O", 0.4759, 0.5796, 0.5466], ["Ta", 0.7499, 0.8202, 0.7077], ["O", 0.2819, 0.7256, 0.5329], ["Ta", 0.0713, 0.2274, 0.4387], ["O", 0.5806, 0.4296, 0.1784], ["O", 0.2661, 0.211, 0.012], ["O", 0.4619, 0.8128, 0.4222], ["Ta", 0.5569, 0.0899, 0.7035], ["Al", 0.1528, 0.139, 0.0925], ["O", 0.5856, 0.2116, 0.3243], ["O", 0.5871, 0.4142, 0.6094], ["Al", 0.5192, 0.3106, 0.243], ["Al", 0.7157, 0.338, 0.6037], ["O", 0.677, 0.6934, 0.6257], ["Ta", 0.0638, 0.4028, 0.2256], ["O", 0.2557, 0.3975, 0.8708], ["N", 0.2141, 0.1746, 0.7364], ["O", 0.0316, 0.2852, 0.7764], ["Al", 0.2974, 0.2126, 0.6098], ["Ta", 0.289, 0.7742, 0.3684], ["O", 0.2402, 0.4259, 0.1448], ["O", 0.7229, 0.8457, 0.0952], ["O", 0.0229, 0.1498, 0.5627], ["O", 0.3273, 0.6367, 0.2937], ["O", 0.2966, 0.8798, 0.24], ["Ta", 0.8418, 0.7986, 0.0056], ["O", 0.165, 0.5805, 0.9208], ["Ta", 0.1778, 0.2554, 0.8694], ["O", 0.6579, 0.2154, 0.7232], ["Ta", 0.7085, 0.5373, 0.2443], ["O", 0.7765, 0.4212, 0.3172], ["Ta", 0.3333, 0.5503, 0.8843], ["Ta", 0.2188, 0.0389, 0.3104], ["N", 0.236, 0.187, 0.4627], ["O", 0.3021, 0.9576, 0.4398], ["O", 0.0384, 0.7735, 0.8245], ["N", 0.7782, 0.7772, 0.8563], ["Ta", 0.4144, 0.8013, 0.0926], ["Ta", 0.4994, 0.1057, 0.0223], ["O", 0.9182, 0.6301, 0.9824], ["O", 0.7102, 0.5352, 0.0622], ["O", 0.3429, 0.36, 0.5556], ["O", 0.4212, 0.9796, 0.0705], ["Al", 0.8521, 0.503, 0.0336], ["O", 0.827, 0.6468, 0.2313], ["O", 0.133, 0.7593, 0.3487], ["O", 0.4284, 0.1709, 0.6621], ["O", 0.695, 0.8134, 0.3989], ["O", 0.9701, 0.5465, 0.3747], ["O", 0.7377, 0.2351, 0.4998], ["N", 0.2729, 0.1523, 0.2223], ["O", 0.4612, 0.2485, 0.1091], ["O", 0.0739, 0.1442, 0.9572], ["Al", 0.3144, 0.2899, 0.1511], ["O", 0.6315, 0.3299, 0.9437], ["O", 0.4781, 0.7768, 0.9632], ["Al", 0.9489, 0.064, 0.9079], ["Ta", 0.6606, 0.1123, 0.4264], ["Al", 0.4392, 0.9412, 0.5055], ["N", 0.982, 0.0245, 0.7671], ["O", 0.9821, 0.3692, 0.541], ["O", 0.0854, 0.2647, 0.1492], ["O", 0.4099, 0.9089, 0.6513], ["O", 0.1633, 0.377, 0.3675], ["O", 0.3881, 0.3443, 0.2964], ["Al", 0.4416, 0.4553, 0.6219], ["Ta", 0.0274, 0.6228, 0.8638], ["Al", 0.2978, 0.326, 0.4095], ["Ta", 0.6318, 0.568, 0.5285], ["O", 0.9342, 0.803, 0.3889], ["O", 0.9657, 0.3163, 0.3337], ["O", 0.107, 0.5807, 0.2072], ["O", 0.8186, 0.349, 0.7147], ["N", 0.6205, 0.6009, 0.3673], ["O", 0.9918, 0.5284, 0.7394], ["O", 0.8275, 0.1579, 0.9142], ["O", 0.6589, 0.9556, 0.7175], ["O", 0.8039, 0.0213, 0.4795], ["Al", 0.5691, 0.7528, 0.3422], ["Al", 0.961, 0.3871, 0.687], ["Al", 0.7301, 0.9877, 0.1532], ["Ta", 0.2907, 0.8011, 0.6714], ["O", 0.5076, 0.0894, 0.8648], ["O", 0.678, 0.0029, 0.2922], ["O", 0.8535, 0.4039, 0.922], ["O", 0.9341, 0.4468, 0.1408], ["N", 0.5546, 0.0488, 0.5258], ["O", 0.1542, 0.8757, 0.6677], ["Al", 0.2526, 0.5778, 0.1718], ["Al", 0.0558, 0.1377, 0.7036], ["O", 0.1175, 0.003, 0.1544], ["O", 0.5268, 0.7616, 0.1991], ["Al", 0.8904, 0.4258, 0.4282], ["O", 0.455, 0.5074, 0.981], ["Ta", 0.8151, 0.9083, 0.3705], ["Ta", 0.7597, 0.2876, 0.8602], ["O", 0.4062, 0.4981, 0.7573], ["O", 0.8903, 0.8292, 0.6449], ["O", 0.9761, 0.7825, 0.1513], ["O", 0.0653, 0.0897, 0.345]]}, "run_times": ["r²SCAN and HSE06 on the channel in our DFT code, 2 runs (3 to 12 atoms): 10 to 58 s each on 16 vCPUs (AMD EPYC).", "melt, quench and vibrations of the glass with PET-MAD, 6 runs (110 atoms): 1,590 to 1,681 s each on 4 vCPUs (AMD EPYC).", "r²SCAN relaxation of the glass in our DFT code, 6 runs (110 atoms): 153 to 321 s each on 16 vCPUs (AMD EPYC, Intel Xeon).", "levels of the glass in our DFT code, once with HSE06 and twice with dielectric-dependent PBE0, 6 runs (110 atoms): 190 to 351 s each on 16 vCPUs (AMD EPYC).", "melt and quench of the film with PET-MAD, 16 runs (140 atoms): 858 to 1,289 s each on 4 vCPUs (Intel Xeon).", "relaxation of the sheet on the film with PET-MAD and D3, 16 runs (176 atoms): 309 to 745 s each on 4 vCPUs (AMD EPYC, Intel Xeon).", "r²SCAN+rVV10 relaxation of the stack in our DFT code, 16 runs (176 atoms): 89 to 219 s each on 16 vCPUs (AMD EPYC, Intel Xeon)."]}